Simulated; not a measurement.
{"formula": "LaY2In", "space_group": "Imm2", "property": "Bader charges", "method": {"name": "r²SCAN, with Bader's analysis of the density", "program": "our DFT code", "known_error": "In our tests on over 100 crystals, our DFT code's and VASP's mean charges of an element differed by 0.01 e in the median, and by about 0.3 e at most, in perchlorates, where our DFT code's match a calculation with all the electrons."}, "notes": ["Sites are numbered by element in the order of the structure's list, and are given only where an element's atoms differ by 0.05 e or more.", "A Bader charge is not an oxidation state: in a salt it's usually smaller, and in an alloy it also counts how the atoms share the space.", "Our own script averages the atoms' charges, and gives any maximum of the density on a bond between two like atoms of a non-metal or metalloid to those atoms.", "Electrons between the atoms, as in an electride, count as an atom's unless the density has a maximum there."], "structure": {"cell": {"a": 3.999, "b": 5.325, "c": 11.813}, "sites": [["La", "2a", 0, 0, 0], ["Y", "2a", 0, 0, 0.4385], ["Y", "2b", 0, 0.5, 0.2171], ["In", "2b", 0, 0.5, 0.7315]], "relaxed_in": "r²SCAN", "starting_structure": "a calculated one from the Alexandria database"}, "values": {"mean_charges_e": {"La": 0.46, "Y": 0.76, "In": -1.97}, "charges_of_unlike_sites_e": {"Y1": 0.58, "Y2": 0.93}, "mean_basin_volumes_Å3": {"La": 31.7, "Y": 25.9, "In": 42.3}}, "ground_state": {"method": "r²SCAN", "program": "our DFT code", "energy_above_hull_meV_per_atom": 82, "magnetic_order": "none"}, "run_times": {"this_property": ["Our DFT code, r²SCAN single point with Bader charges (4 atoms, 2,000 k-points): 76 s on 4 vCPUs (Intel Xeon)."]}}